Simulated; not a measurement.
{"formula": "Pb2NbO2(SeO3)2Cl", "space_group": "P2_1", "property": "relaxed structure and formation energy", "method": {"name": "r²SCAN", "program": "dft", "known_error": "On oxides and halides in our tests, it missed measured formation enthalpies by 0.07 eV per atom and volumes by 1% on average. Its competing phases and elements may have used any of our builds. Put on one zero, their energies agreed within 0.13 meV per atom in nine of ten, but about one magnetic run in fifty ended in another state."}, "notes": ["A learned potential took the relaxation's first steps, and DFT finished it. No distortion of lower symmetry was looked for, except any that an order of spins or orbitals brings, so the crystal may be unstable against one.", "The values with spin–orbit coupling rest on a further run, with no atom moved. All the others leave it out. In our tests on four compounds of Pb, formation energies lay 0.12 eV per atom below measured enthalpies on average without the coupling, and 0.03 below with it.", "The hull is built from a list of measured and predicted phases of these elements, in the same method. Most of those were relaxed by a learned potential and then loosely by DFT, which in a few left the potential's cell as it was.", "In our tests the cohesive energies of 22 transition metals missed by 0.4 eV per atom on average, and a compound carries its elements' errors in proportion.", "Without spin–orbit coupling, which lowers free atoms of Tl, Pb, Bi and Po, the cohesive energy is too high.", "A label such as Pb1 counts that element's sites, in the structure's order.", "Our list of phases has no other structure of this formula, so none was compared.", "The gap in r²SCAN is typically 20 to 30% too narrow, by our tests."], "values": {"formation_energy_eV_per_atom": -1.573, "energy_above_hull_meV_per_atom": 0, "cohesive_energy_eV_per_atom": 4.51, "band_gap_eV": 2.77, "gap_is_direct": false, "least_direct_gap_eV": 2.87, "density_g_per_cm3": 5.86, "volume_Å3_per_atom": 16.77, "magnetic_order": "none", "formation_energy_with_spin_orbit_eV_per_atom": -1.522, "band_gap_with_spin_orbit_eV": 2.76, "least_direct_gap_with_spin_orbit_eV": 2.88, "dimensions_of_bonding": 3, "is_polar": true, "nearest_neighbours_Å": {"Se–O": 1.67, "Nb–O": 1.78, "Pb–O": 2.5, "Pb–Cl": 2.89}, "neighbours": {"Pb1": "5 O at 2.50 to 2.92 Å and 1 Cl at 2.89 Å [1 more O at 3.15 Å]", "Pb2": "6 O at 2.50 to 2.86 Å and 2 Cl at 2.94 and 3.15 Å", "Nb": "6 O at 1.78 to 2.24 Å [NbO₆ octahedron, uneven bonds, angles 76 to 103°]", "Se1 and Se2": "3 O at 1.67 to 1.74 Å [SeO₃ trigonal pyramid]", "Cl": "3 Pb (1 at 2.89, 1 at 2.94 and 1 at 3.15 Å)", "O1": "1 Se at 1.67 Å and 2 Pb at 2.50 and 2.71 Å", "O2 and O4": "1 Se at 1.70 to 1.73 Å, 1 Nb at 2.13 to 2.24 Å (Se–O–Nb 120°) and 1 Pb at 2.65 to 2.92 Å", "O3": "1 Se at 1.74 Å and 1 Nb at 2.11 Å (Se–O–Nb 121°)", "O5": "1 Nb at 1.78 Å and 1 Pb at 2.59 Å (Nb–O–Pb 163°)", "O6 and O7": "1 Se at 1.70 to 1.73 Å and 3 Pb at 2.50 to 2.86 Å", "O8": "2 Nb at 1.92 and 1.95 Å (151° apart)"}, "shortest_distances_of_other_pairs_Å": {"Pb–Se": 3.41, "Nb–Nb": 3.74}, "lowest_mixture_of_other_formulas": [{"formula": "Pb3(SeO3)2Cl2", "space_group": "C2/c", "share_of_atoms": 0.464, "formation_energy_eV_per_atom": -1.204, "structure_is_by_analogy": true}, {"formula": "Pb2Nb2O3(SeO3)4", "space_group": "C2/c", "share_of_atoms": 0.411, "formation_energy_eV_per_atom": -1.582, "structure_is_from": "the Materials Project"}, {"formula": "Nb2O5", "space_group": "C2/c", "share_of_atoms": 0.125, "formation_energy_eV_per_atom": -2.889, "structure_is_from": "the Materials Project"}], "energy_above_that_mixture_meV_per_atom": -4}, "measured": ["Measured at an unlisted temperature: a = 8.511 Å, b = 5.415 Å, c = 10.730 Å and β = 111.75° (Cao et al., Chemical Communications, 2013; COD 7109946). The relaxed volume is 2.3% larger. In the measured cell, the relaxed fractional coordinates put every atom within 0.08 Å of its measured place.", "Measured on Pb2NbO2(SeO3)2Cl (monoclinic): band gap 3.67 eV.", "Measured on Pb2NbO2(SeO3)2Cl (monoclinic): density 5.992 g/cm³ (calculated from X-ray cell).", "Measured: volume 16.40 Å³/atom (293 K, diffraction)."], "structure": {"cell": {"a": 8.656, "b": 5.429, "c": 10.803, "beta": 112.31}, "sites": [["Pb", "2a", 0.1837, 0, 0.202], ["Pb", "2a", 0.3122, 0.4523, 0.5213], ["Nb", "2a", 0.342, 0.4465, 0.9302], ["Se", "2a", 0.1142, 0.9479, 0.7932], ["Se", "2a", 0.483, 0.4443, 0.2715], ["Cl", "2a", 0.1421, 0.9306, 0.4523], ["O", "2a", 0.0918, 0.3998, 0.2654], ["O", "2a", 0.1262, 0.2184, 0.8807], ["O", "2a", 0.1759, 0.7344, 0.923], ["O", "2a", 0.3185, 0.3815, 0.1267], ["O", "2a", 0.3289, 0.505, 0.7648], ["O", "2a", 0.421, 0.6967, 0.3339], ["O", "2a", 0.4383, 0.2198, 0.3672], ["O", "2a", 0.4695, 0.1415, 0.9637]], "relaxed_in": "r²SCAN", "before_relaxation": {"source": "a measured one from the Crystallography Open Database", "space_group": "P2_1", "cell": {"a": 8.511, "b": 5.415, "c": 10.73, "beta": 111.75}, "sites": [["Pb", "2a", 0.1832, 0, 0.1984], ["Pb", "2a", 0.3039, 0.458, 0.5168], ["Nb", "2a", 0.341, 0.4547, 0.9334], ["Se", "2a", 0.1165, 0.9561, 0.7982], ["Se", "2a", 0.4852, 0.449, 0.2735], ["Cl", "2a", 0.1339, 0.9346, 0.4528], ["O", "2a", 0.0914, 0.4043, 0.267], ["O", "2a", 0.1236, 0.2253, 0.8846], ["O", "2a", 0.174, 0.7423, 0.9293], ["O", "2a", 0.3194, 0.3875, 0.1291], ["O", "2a", 0.3281, 0.5164, 0.7678], ["O", "2a", 0.4209, 0.701, 0.3358], ["O", "2a", 0.44, 0.2256, 0.3682], ["O", "2a", 0.4679, 0.1475, 0.9633]]}}, "notes_on_the_results": {"notes": ["Through its 1 Cl and 5 O, Pb1 shares a face with 1 Pb, edges with 2 Pb and 1 Se, and corners with 2 Nb and 3 Se. Through its 2 Cl and 6 O, Pb2 shares a face with 1 Pb, edges with 4 Pb and 1 Se, and corners with 2 Pb, 1 Nb and 3 Se. Through its 6 O, Nb shares corners with 3 Pb, 2 Nb (Nb–O–Nb 151°) and 3 Se. Through its 3 O, Se1 shares corners with 3 Pb and 2 Nb. Through its 3 O, Se2 shares edges with 2 Pb, and corners with 3 Pb and 1 Nb.", "The formation energy is relative to fcc Pb, bcc Nb, trigonal Se, Cl₂ molecules and O₂ molecules.", "The relaxed crystal is itself among the listed phases, one from the Materials Project, and the Materials Project or the COD lists a sample in its space group.", "No moments survive from a start with parallel spins.", "The band gap is indirect, from a point near k = (0, 0.38, 0.5) to Γ. The least direct gap lies at the zone-boundary point k = (0, 0, 0.5). Here k is in the reciprocal axes of the conventional cell."]}, "run_times": {"relaxation_and_ground_state": ["The learned potential PET-MAD, first guess at the structure, which DFT may not use (28 atoms): 14 s on 4 vCPUs (AMD EPYC).", "r²SCAN single point (28 atoms, 24 k-points, spin-polarised): 30 s on 16 vCPUs (Intel Xeon).", "r²SCAN single point (28 atoms, 12 k-points): 12 s on 4 vCPUs (AMD EPYC).", "r²SCAN relaxation, 3 runs (28 atoms): from 16 s (24 k-points, 6 steps) to 38 s (96 k-points, 2 steps) on 16 vCPUs, summing to 91 s.", "r²SCAN single point with band energies, 2 runs (28 atoms, 24 k-points): 11 s (bands at 20 k-points) and 42 s (bands at 58 k-points) on 16 vCPUs (AMD EPYC).", "r²SCAN+SOC single point with band energies (28 atoms, 12 k-points, bands at 14 k-points): 44 s on 16 vCPUs (Intel Xeon).", "Together these used 60 vCPU-minutes."]}}